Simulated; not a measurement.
{"formula": "C16H18ClN3O", "space_group": "P-1", "property": "orbital make-up of the electronic states", "method": {"name": "r²SCAN+rVV10, with Löwdin's projections of the states", "program": "our DFT code", "known_error": "In our tests on 61 crystals, our DFT code and VASP agreed within 0.05 eV on a centre and 1 point on a share nine times in ten, but another choice of orbitals often changes a share by 10 to 60% of itself, and typically moves a centre by 0.1 eV, or by 0.3 for an early metal's d and 0.7 for a metal's p."}, "notes": ["Our DFT code projects the states on free atoms' orbitals, made orthogonal by Löwdin's method, and our own script averages over energy, so counts and shares are approximate.", "A shell's centre is the mean energy of the middle 80% of its filled states, over all its element's atoms, and its marks are the means around their 10% and 90% points. Its count includes its share of the bonds, so a formally empty shell has one too.", "Energies are from the valence-band top, and states are counted down to −12 eV. A shell may have gaps between its marks, so its centre is a mean and needn't be a level. Weight in a distant band can pull a mark far out, and the centre too.", "The shares of the highest filled and the lowest empty state are means over any states that are degenerate with them. Those within 0.3 eV can differ, since a flatter band nearby can outweigh that state.", "The rest of the states lies in shells that aren't named, such as most elements' outer s, or in no orbital, as between the atoms.", "The remaining notes are on the crystal's structure and ground state.", "In a crystal of molecules, the gap in r²SCAN+rVV10 was typically 35 to 45% narrower than by G₀W₀ in our tests."], "caution": "Some of these results are doubtful; see the notes after them.", "structure": {"cell": {"a": 5.016, "b": 9.688, "c": 14.911, "alpha": 103.01, "beta": 92.42, "gamma": 90.19}, "sites": [["C", "2i", -0.0468, 0.2695, 0.5006], ["C", "2i", -0.0201, 0.3381, 0.419], ["C", "2i", 0.082, 0.7651, 0.6738], ["C", "2i", 0.1879, 0.1896, 0.7958], ["C", "2i", 0.2038, 0.6331, 0.9281], ["C", "2i", 0.293, 0.2745, 0.7425], ["C", "2i", 0.3263, 0.7924, 0.5006], ["C", "2i", 0.3063, 0.1989, 0.8834], ["C", "2i", 0.3316, 0.85, 0.6743], ["C", "2i", 0.3821, 0.9042, 0.5898], ["C", "2i", 0.3459, 0.1342, 0.1112], ["C", "2i", 0.3671, 0.6254, 0.1377], ["C", "2i", 0.4082, 0.1801, 0.0274], ["C", "2i", 0.4096, 0.7215, 0.9903], ["C", "2i", 0.5116, 0.3652, 0.7766], ["C", "2i", 0.4722, 0.71, 0.0825], ["H", "2i", 0.0166, 0.1205, 0.7716], ["H", "2i", -0.0048, 0.3478, 0.5648], ["H", "2i", 0.0063, 0.6803, 0.9357], ["H", "2i", 0.0921, 0.706, 0.7282], ["H", "2i", 0.0837, 0.161, 0.3094], ["H", "2i", 0.0914, 0.0593, 0.9446], ["H", "2i", 0.1582, 0.5731, 0.5737], ["H", "2i", 0.0999, 0.1849, 0.4976], ["H", "2i", 0.1919, 0.5291, 0.9449], ["H", "2i", 0.2054, 0.2738, 0.6749], ["H", "2i", 0.1807, 0.3826, 0.4189], ["H", "2i", 0.2479, 0.994, 0.5898], ["H", "2i", 0.2515, 0.6151, 0.8558], ["H", "2i", 0.2012, 0.5532, 0.1138], ["H", "2i", 0.3516, 0.8384, 0.4409], ["H", "2i", 0.2659, 0.8329, 0.8387], ["H", "2i", 0.4713, 0.7069, 0.4954], ["H", "2i", 0.5854, 0.9471, 0.5958], ["O", "2i", 0.1206, 0.0869, 0.1205], ["N", "2i", 0.2384, 0.1341, 0.9512], ["N", "2i", 0.4569, 0.8487, 0.8221], ["N", "2i", 0.5053, 0.8873, 0.7414], ["Cl", "2i", 0.3744, 0.5233, 0.2914]], "relaxed_in": "r²SCAN+rVV10", "starting_structure": "a measured one from the Crystallography Open Database"}, "values": {"filled_shells": {"C 2p": {"electrons_per_atom": 2.8, "centre_eV": -5.31, "lower_mark_eV": -9.4, "upper_mark_eV": -1.8}, "H 1s": {"electrons_per_atom": 0.7, "centre_eV": -5.82, "lower_mark_eV": -10.2, "upper_mark_eV": -3.0}, "O 2p": {"electrons_per_atom": 4.7, "centre_eV": -3.76, "lower_mark_eV": -7.4, "upper_mark_eV": -1.4}, "N 2p": {"electrons_per_atom": 3.4, "centre_eV": -5.68, "lower_mark_eV": -10.4, "upper_mark_eV": -1.0}, "Cl 3p": {"electrons_per_atom": 5.1, "centre_eV": -3.69, "lower_mark_eV": -6.9, "upper_mark_eV": -2.2}}, "shares_within_0.3_eV_of_the_valence_band_top_percent": {"C 2p": 69, "N 2p": 23, "H 1s": 3, "Cl 3p": 3, "O 2p": 1, "the rest": 1}, "shares_within_0.3_eV_of_the_conduction_band_bottom_percent": {"C 2p": 72, "N 2p": 11, "O 2p": 9, "H 1s": 4, "the rest": 4}, "shares_of_the_highest_filled_state_percent": {"C 2p": 70, "N 2p": 23, "H 1s": 3, "Cl 3p": 2, "the rest": 1}, "shares_of_the_lowest_empty_state_percent": {"C 2p": 73, "N 2p": 10, "O 2p": 9, "H 1s": 3, "Cl 3p": 1, "the rest": 4}}, "ground_state": {"method": "r²SCAN+rVV10", "program": "our DFT code", "energy_above_hull_meV_per_atom": 198, "magnetic_order": "none"}, "notes_on_the_results": {"notes": ["What a shell has below the lowest energy that is counted, as in the 2s bands of N, O and F, is left out, so its count can be short. That limit may run through a band here, so the marks and centres of H 1s and N 2p may depend on it.", "The remaining notes are on the crystal's structure and ground state.", "The crystal's relaxation moved far from the starting structure.", "Its volume ends 8% smaller than in the measured structure from which it began. The calculation leaves out thermal and zero-point expansion."]}, "run_times": {"this_property": ["Our DFT code, r²SCAN+rVV10 single point with density of states (78 atoms, 45 k-points, 264-point k-mesh for the density of states): 2.2 min on 16 vCPUs (AMD EPYC)."]}}